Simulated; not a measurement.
{"formula": "C12H11N5O2S", "space_group": "Pc", "property": "refractive index and optical absorption", "method": {"name": "r²SCAN+rVV10 by independent particles, moved to HSE06's gap, without excitons, local fields, phonons or spin–orbit coupling", "program": "dft", "known_error": "In our tests on three crystals of molecules or rare-gas atoms the refractive index was 6 to 9% too high, partly because their relaxed cells are denser than the measured ones."}, "notes": ["Local fields, which are strong in a molecule or a molecular ion, would lower the index most along its bonds, and can halve the birefringence, though they hardly changed a carbonate's.", "The onsets rest on HSE06's gap, which is too narrow in such crystals, and leave out excitons, which lower a real edge and so take back much of that error, or reverse it. In our two tests, that gap lay 0.3 and 0.4 eV above the measured edge of absorption."], "caution": "The crystal's structure or ground state is in some doubt; see the notes after the results.", "values": {"refractive_index_at_long_wavelengths": 1.93, "electronic_permittivity": 3.73, "refractive_index_at_589_nm": 2.08, "refractive_index_at_589_nm_by_polarisation": {"at 15° from c": 1.95, "along b": 1.96, "at 30° from a": 2.31}, "birefringence_at_long_wavelengths": 0.273, "birefringence_at_589_nm": 0.353, "abbe_number": null, "onset_of_direct_absorption_at_1_per_μm_eV": 2.63, "onset_above_band_gap_eV": 0.09, "onset_of_direct_absorption_at_10_per_μm_eV": 2.77, "direct_absorption_at_589_nm_per_μm": 0, "efficiency_of_an_ideal_solar_cell_0.5_μm_thick_by_direct_absorption_percent": 9.7}, "structure": {"cell": {"a": 7.097, "b": 8.888, "c": 10.066, "beta": 105.77}, "sites": [["C", "2a", 0, 0.0115, 0], ["C", "2a", 0.0085, 0.1364, 0.9169], ["C", "2a", 0.262, 0.3111, 0.8763], ["C", "2a", 0.6292, 0.3928, 0.1743], ["C", "2a", 0.6754, 0.0903, 0.7844], ["C", "2a", 0.6692, 0.0313, 0.3706], ["C", "2a", 0.7653, 0.3036, 0.1326], ["C", "2a", 0.8443, 0.1754, 0.8089], ["C", "2a", 0.83, 0.0708, 0.4785], ["C", "2a", 0.8468, 0.4386, 0.3848], ["C", "2a", 0.9493, 0.2871, 0.223], ["C", "2a", 0.9936, 0.3576, 0.351], ["H", "2a", 0.0589, 0.2175, 0.1969], ["H", "2a", 0.1372, 0.3454, 0.4226], ["H", "2a", 0.1268, 0.0213, 0.5819], ["H", "2a", 0.2551, 0.2173, 0.0562], ["H", "2a", 0.3687, 0.5045, 0.1215], ["H", "2a", 0.4888, 0.4604, 0.8952], ["H", "2a", 0.5471, 0.121, 0.7028], ["H", "2a", 0.7254, 0.2497, 0.0324], ["H", "2a", 0.8239, 0.1673, 0.5421], ["H", "2a", 0.8482, 0.2745, 0.7478], ["H", "2a", 0.8725, 0.4915, 0.4856], ["O", "2a", 0.3662, 0.1028, 0.2372], ["O", "2a", 0.4737, 0.2053, 0.4393], ["N", "2a", 0.1778, 0.2233, 0.9549], ["N", "2a", 0.4073, 0.4007, 0.9487], ["N", "2a", 0.4415, 0.4167, 0.0905], ["N", "2a", 0.4927, 0.1192, 0.3483], ["N", "2a", 0.6675, 0.4568, 0.2994], ["S", "2a", 0.2018, 0.3077, 0.7031]], "relaxed_in": "r²SCAN+rVV10", "starting_structure": "a measured one from the Crystallography Open Database"}, "ground_state": {"method": "r²SCAN+rVV10", "program": "dft", "energy_above_hull_meV_per_atom": 323, "magnetic_order": "none"}, "notes_on_the_results": {"notes": ["Every transition is moved up by 0.81 eV, which makes the least direct gap 2.55 eV, as in HSE06. That is also its band gap.", "The transition across r²SCAN+rVV10's least direct gap, at Γ, is weak: its Kane energy 2|p|²/m is 0.03 eV, as a mean over polarisations. The first transition at that point whose mean Kane energy is 1 eV or more lies 0.58 eV higher.", "Some polarisation reaches 1 per μm at 2.57 eV, and at 2.76 eV all of them do, a spread of 0.19 eV. The first polarisation lies along b and the last at 19° from c, 90° apart.", "Up to 10 eV, the mean ε₂, smoothed by 0.1 eV, has 6 peaks, of which the lowest in energy and the most prominent are 3.6 at 3.2 eV, 3.4 at 5.4 eV, 3.8 at 6.4 eV and 2.8 at 7.4 eV.", "The mean index rises by 0.2421 from 656 to 486 nm, for an Abbe number of 4.5, which doesn't count, since the crystal absorbs at or near those wavelengths.", "Sunlight (AM1.5G) offers 5.7 mA/cm² above the band gap of 2.55 eV, of which a film 500 nm thick on a mirror, with no reflection at its front, absorbs 4.7. With only the radiative loss of a perfect absorber with that gap, a film's efficiency would be 9.7%.", "The remaining notes are on the crystal's structure and ground state.", "In our tests on crystals of molecules, so narrow a gap in r²SCAN+rVV10 was typically 25 to 40% narrower than HSE06's, which may itself be too narrow."]}, "run_times": {"this_property": ["HSE06 single point with band energies (62 atoms, 20 k-points, bands at 6 k-points): 71 s on 32 vCPUs (Intel Xeon).", "r²SCAN+rVV10 single point with independent-particle optics (62 atoms, 30 k-points, 251 bands, k·p interpolation between the k-points): 2.0 min on 16 vCPUs (Intel Xeon).", "r²SCAN+rVV10 single point with independent-particle optics (62 atoms, 30 k-points, 1 k-point for the optics, 80 empty bands): 61 s on 16 vCPUs (Intel Xeon).", "Together these used 87 vCPU-minutes."]}}